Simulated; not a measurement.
{"formula": "Pd5Pt2Ag2", "space_group": "P-1", "property": "magnetic moments under pressure", "method": {"name": "r²SCAN, from cells of slightly less and more volume with the shape and atoms relaxed, at 0 K", "program": "dft", "known_error": "In our tests of r²SCAN on three strongly magnetic metals, the net moment's fall with pressure was within 12% of the measured one in two of them, but three times too small in YFe₂, and in 29 crystals whose d ln m/d ln V was 1 or more, another meta-GGA found no magnetic order in half, and typically differed by a factor of two in the rest."}, "notes": ["The values leave out spin–orbit coupling."], "caution": "The crystal's structure or ground state is in some doubt; see the notes after the results.", "structure": {"cell": {"a": 4.826, "b": 4.828, "c": 7.402, "alpha": 90.02, "beta": 108.62, "gamma": 119.9}, "sites": [["Pd", "1a", 0, 0, 0], ["Pd", "2i", 0.2275, 0.4514, 0.3331], ["Pd", "2i", 0.4441, 0.8857, 0.6677], ["Pt", "2i", 0.3315, 0.6699, 0.9997], ["Ag", "2i", 0.1078, 0.2199, 0.6647]], "relaxed_in": "r²SCAN", "starting_structure": "a calculated one from the Alexandria database"}, "values": {"log_moment_slope_with_log_volume": 2.93, "hydrostatic_bulk_modulus_GPa": 179}, "ground_state": {"method": "r²SCAN", "program": "dft", "energy_above_hull_meV_per_atom": 34, "magnetic_order": "ferromagnetic", "kind_of_order_is_decided_in_this_method": false}, "notes_on_the_results": {"notes": ["With 2% less and more volume (steps of 0.02 in ln V), and the shape and atoms relaxed, in the same magnetic order, the pressure changes by +3.77 and −3.38 GPa, which is a bulk modulus of 179 GPa. Each 1% of volume changes a by 0.34%, b by 0.33% and c by 0.34%, and the angles too.", "The integral of the spin density's size, which is 0.21 μB per atom, changes by −6.50% when squeezed and by +5.23% when stretched, so d ln m/d ln V is 2.93. The net moment changes by −0.108 and +0.085 μB per formula unit.", "The remaining notes are on the crystal's structure and ground state.", "The magnetic order is undecided, since the lowest states are too close to rank with confidence. DFT often gives a metal weak moments that the real one lacks, so this one's may not be real.", "Spin–orbit coupling takes the ground state's largest spin moment from 0.26 to 0.08 μB."]}, "run_times": {"this_property": ["r²SCAN relaxation in a fixed cell, 11 runs (9 atoms, 600 k-points, spin-polarised): from 39 s (2 steps) to 3.4 min (3 steps) on 16 vCPUs, summing to 19 min."]}}